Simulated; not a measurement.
{"formula": "NbIrSe4", "space_group": "Pmn2_1", "property": "electric field gradients and quadrupole couplings", "method": {"name": "r²SCAN+rVV10", "program": "dft", "known_error": "These runs use's own PAW data, which differ from the ground state's."}, "notes": ["The gradients are for atoms at rest. Vzz is the tensor's principal value of largest size. A coupling is the size of eQVzz/h, for the isotope's tabulated quadrupole moment Q (Stone, IAEA, INDC(NDS)-0833, 2021). A site's number counts its element's sites in the structure's order.", "Spin–orbit coupling is left out, which can move the gradients at and beside Ir. In our tests it moved some heavy elements' by next to nothing, and Bi's in Bi₂Se₃ by over half.", "The remaining notes are on the crystal's structure and ground state.", "The ground state's band edges weren't searched for again with spin–orbit coupling, so its gap with that may be too wide. The ground state's two gaps alone don't show whether spin–orbit coupling has inverted the bands."], "caution": "The crystal's structure or ground state is in some doubt; see the notes after the results.", "structure": {"cell": {"a": 3.604, "b": 11.713, "c": 12.421}, "sites": [["Ir", "2a", 0, 0.0339, 0], ["Ir", "2a", 0, 0.2488, 0.4941], ["Nb", "2a", 0, 0.551, 1.003], ["Nb", "2a", 0, 0.7647, 0.4936], ["Se", "2a", 0, 0.0619, 0.3939], ["Se", "2a", 0, 0.1824, 0.8548], ["Se", "2a", 0, 0.3468, 0.1094], ["Se", "2a", 0, 0.3952, 0.6417], ["Se", "2a", 0, 0.5607, 0.3888], ["Se", "2a", 0, 0.6966, 0.8603], ["Se", "2a", 0, 0.8472, 0.0996], ["Se", "2a", 0, 0.9131, 0.634]], "relaxed_in": "r²SCAN+rVV10", "starting_structure": "a guess, made by putting other elements into another crystal's structure, and relaxing or resizing it with learned potentials"}, "values": {"sites": {"Ir1": {"Vzz_1e21_V_per_m2": 9.85, "asymmetry": 0.43, "Vzz_axis": "at 73° to its shortest bond (to Se)", "isotope": "191Ir", "quadrupole_coupling_size_MHz": 194, "highest_NQR_line_MHz": 100}, "Ir2": {"Vzz_1e21_V_per_m2": 11.1, "asymmetry": 0.44, "Vzz_axis": "at 75° to its shortest bond (to Se)", "isotope": "191Ir", "quadrupole_coupling_size_MHz": 219, "highest_NQR_line_MHz": 113}, "Nb1": {"Vzz_1e21_V_per_m2": -8.38, "asymmetry": 0.2, "isotope": "93Nb", "quadrupole_coupling_size_MHz": 64.8, "highest_NQR_line_MHz": 10.8}, "Nb2": {"Vzz_1e21_V_per_m2": -8.51, "asymmetry": 0.25, "isotope": "93Nb", "quadrupole_coupling_size_MHz": 65.8, "highest_NQR_line_MHz": 10.9}, "Se1": {"Vzz_1e21_V_per_m2": -12.6, "asymmetry": 0.24}, "Se2": {"Vzz_1e21_V_per_m2": 21.4, "asymmetry": 0.07}, "Se3": {"Vzz_1e21_V_per_m2": -8.2, "asymmetry": 0.35}, "Se4": {"Vzz_1e21_V_per_m2": 21.8, "asymmetry": 0.06}, "Se5": {"Vzz_1e21_V_per_m2": -8.87, "asymmetry": 0.3}, "Se6": {"Vzz_1e21_V_per_m2": -22.8, "asymmetry": 0.35}, "Se7": {"Vzz_1e21_V_per_m2": -12.7, "asymmetry": 0.31}, "Se8": {"Vzz_1e21_V_per_m2": -22.6, "asymmetry": 0.35}}}, "ground_state": {"method": "r²SCAN+rVV10", "program": "dft", "energy_above_hull_meV_per_atom": 0, "magnetic_order": "none"}, "notes_on_the_results": {"notes": ["By Löwdin's projections in the DFT code, Ir1's d orbitals hold 7.84 electrons, and dxy + dx²−y² − (dxz + dyz)/2 − dz² is +0.12, with z along the axis of Vzz; Ir2's d orbitals hold 7.84 electrons, and dxy + dx²−y² − (dxz + dyz)/2 − dz² is +0.13, with z along the axis of Vzz. These counts move charge from anions to cations, so they compare only between sites with like neighbours, and to about 0.03 electron. A positive imbalance makes Vzz more positive, but uneven p orbitals, which aren't counted, often outweigh it.", "The gradient at Ir1 and Ir2 is less sure than the known error says.", "The remaining notes are on the crystal's structure and ground state.", "In r²SCAN+rVV10, a gap as narrow as this crystal's is often half the real one, or less."]}, "run_times": {"this_property": ["r²SCAN+rVV10 single point with electric field gradients (24 atoms, 90 k-points): 2.6 min on 4 vCPUs (Intel Xeon).", "r²SCAN+rVV10 single point (24 atoms, 90 k-points): 56 s on 16 vCPUs (AMD EPYC).", "Together these used 25 vCPU-minutes."]}}